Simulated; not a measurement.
{"formula": "YMoMnSi2", "space_group": "I-4m2", "property": "relaxed structure and formation energy", "method": {"name": "r²SCAN", "program": "dft", "known_error": "On magnetic metals in our tests, it missed measured formation enthalpies by 0.08 eV per atom and volumes by 2% on average. Its competing phases and elements may have used any of our builds. Put on one zero, their energies agreed within 0.13 meV per atom in nine of ten, but about one magnetic run in fifty ended in another state."}, "notes": ["A learned potential took the relaxation's first steps, and DFT finished it. No distortion of lower symmetry was looked for, except any that an order of spins or orbitals brings, so the crystal may be unstable against one.", "The hull is built from a list of measured and predicted phases of these elements, in the same method. Most of those were relaxed by a learned potential and then loosely by DFT, which in a few left the potential's cell as it was.", "In our tests the cohesive energies of 22 transition metals missed by 0.4 eV per atom on average, and a compound carries its elements' errors in proportion.", "The states at the Fermi level are averaged over about 0.1 eV.", "Our list of phases has no other structure of this formula, so none was compared.", "r²SCAN can give a metal moments that are too large, or that the real one lacks, and can choose the wrong order."], "values": {"formation_energy_eV_per_atom": -0.585, "energy_above_hull_meV_per_atom": 47, "cohesive_energy_eV_per_atom": 5.05, "band_gap_eV": 0.0, "states_at_fermi_level_per_eV_per_atom": 0.52, "unenhanced_sommerfeld_coefficient_mJ_per_K2_per_mol_of_atoms": 1.22, "density_g_per_cm3": 5.74, "volume_Å3_per_atom": 17.14, "magnetic_order": "ferromagnetic", "kind_of_order_is_decided_in_this_method": true, "net_moment_μB_per_formula_unit": 2.79, "dimensions_of_bonding": 3, "is_polar": false, "nearest_neighbours_Å": {"Si–Si": 2.42, "Mn–Si": 2.5, "Mo–Si": 2.5, "Y–Si": 3.05}, "neighbours": {"Y": "8 Si at 3.05 Å, 4 Mo at 3.38 Å and 4 Mn at 3.38 Å", "Mo": "4 Si at 2.50 Å, 4 Mn at 2.80 Å and 4 Y at 3.38 Å", "Mn": "4 Si at 2.50 Å, 4 Mo at 2.80 Å and 4 Y at 3.38 Å", "Si": "1 Si at 2.42 Å, 2 Mo at 2.50 Å, 2 Mn at 2.50 Å and 4 Y at 3.05 Å"}, "shortest_distances_of_other_pairs_Å": {"Y–Y": 3.95, "Mo–Mo": 3.95, "Mn–Mn": 3.95}, "lowest_mixture_of_other_formulas": [{"formula": "Y2Mo3Si4", "space_group": "Pnma", "share_of_atoms": 0.6, "formation_energy_eV_per_atom": -0.692, "structure_is_by_analogy": true}, {"formula": "YMn4Si2", "space_group": "P4_2/mnm", "share_of_atoms": 0.233, "formation_energy_eV_per_atom": -0.482, "structure_is_by_analogy": true}, {"formula": "YMn2Si2", "space_group": "I4/mmm", "share_of_atoms": 0.167, "formation_energy_eV_per_atom": -0.631, "structure_is_from": "the Materials Project"}], "energy_above_that_mixture_meV_per_atom": 47}, "structure": {"cell": {"a": 3.953, "c": 10.967}, "sites": [["Y", "2a", 0, 0, 0], ["Mo", "2c", 0, 0.5, 0.25], ["Mn", "2d", 0, 0.5, 0.75], ["Si", "4e", 0, 0, 0.3895]], "relaxed_in": "r²SCAN", "before_relaxation": {"source": "a calculated one from the Alexandria database", "space_group": "I-4m2", "cell": {"a": 3.947, "c": 10.919}, "sites": [["Y", "2a", 0, 0, 0], ["Mo", "2c", 0, 0.5, 0.25], ["Mn", "2d", 0, 0.5, 0.75], ["Si", "4e", 0, 0, 0.3888]]}}, "notes_on_the_results": {"notes": ["The formation energy is relative to hcp Y (ferromagnetic in r²SCAN, unlike the real metal; the moments lower that metal by about 40 meV per Y atom), bcc Mo, antiferromagnetic δ-Mn (lower in r²SCAN than its usual form) and diamond Si."]}, "run_times": {"relaxation_and_ground_state": ["The learned potential PET-OMat, first guess at the structure, which DFT may not use (5 atoms): 8 s on 4 vCPUs (Intel Xeon).", "r²SCAN single point, 8 runs (spin-polarised): from 5 s (5 atoms, 128 k-points) to 41 s (10 atoms, 486 k-points) on 4 vCPUs, summing to 2.8 min.", "r²SCAN single point, 3 runs (spin-polarised): from 10 s (20 atoms, 128 k-points, light settings) to 72 s (20 atoms, 392 k-points) on 16 vCPUs, summing to 1.7 min.", "r²SCAN relaxation (5 atoms, 512 k-points, spin-polarised, 6 steps): 21 s on 4 vCPUs (Intel Xeon).", "r²SCAN relaxation, 2 runs (spin-polarised): 15 s (10 atoms, 486 k-points, 3 steps) and 42 s (20 atoms, 392 k-points, 5 steps) on 16 vCPUs.", "r²SCAN single point with band energies (5 atoms, 1,568 k-points, bands at 210 k-points, spin-polarised): 14 s on 16 vCPUs (Intel Xeon).", "Together these used 59 vCPU-minutes."]}}